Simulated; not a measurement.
{"formula": "GdCoAl4Si2", "space_group": "P4/mmm", "property": "Bader charges", "method": {"name": "r²SCAN, with Bader's analysis of the density", "program": "our DFT code", "known_error": "In our tests on over 100 crystals, our DFT code's and VASP's mean charges of an element differed by 0.01 e in the median, and by about 0.3 e at most, in perchlorates, where our DFT code's match a calculation with all the electrons."}, "notes": ["A Bader charge is not an oxidation state: in a salt it's usually smaller, and in an alloy it also counts how the atoms share the space.", "Our own script averages the atoms' charges, and gives any maximum of the density on a bond between two like atoms of a non-metal or metalloid to those atoms.", "Electrons between the atoms, as in an electride, count as an atom's unless the density has a maximum there.", "The remaining notes are on the crystal's structure and ground state.", "r²SCAN puts the magnetic metals Cr, Fe and Co too low in energy beside many of their compounds, so one that has been made can seem unstable, most of all where that element is among its competing phases.", "r²SCAN can choose the wrong magnetic order in a metal."], "values": {"mean_charges_e": {"Gd": 1.52, "Co": -4.29, "Al": 1.71, "Si": -2.04}, "mean_basin_volumes_Å3": {"Gd": 17.9, "Co": 31.6, "Al": 7.8, "Si": 26.5}}, "structure": {"cell": {"a": 4.069, "c": 8.08}, "sites": [["Gd", "1a", 0, 0, 0], ["Co", "1b", 0, 0, 0.5], ["Al", "4i", 0, 0.5, 0.3401], ["Si", "2h", 0.5, 0.5, 0.1422]], "relaxed_in": "r²SCAN", "starting_structure": "a guess, made by putting other elements into another crystal's structure, and relaxing or resizing it with learned potentials"}, "ground_state": {"method": "r²SCAN", "program": "our DFT code", "energy_above_hull_meV_per_atom": 14, "magnetic_order": "antiferromagnetic"}, "run_times": {"this_property": ["Our DFT code, r²SCAN single point with Bader charges (16 atoms, 400 k-points, spin-polarised): 45 s on 16 vCPUs (Intel Xeon)."]}}